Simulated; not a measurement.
{"formula": "Cs2KMnF6", "space_group": "I4/mmm", "property": "band gap and magnetic moments under pressure", "method": {"name": "r²SCAN+U (U = 1.7 eV on Mn), from cells of slightly less and more volume with the shape and atoms relaxed, at 0 K", "program": "dft", "known_error": "In our tests of r²SCAN on nine mostly stiff crystals without moments, the gap's dE/d ln V was on average 1.0 eV from the measured one and its dE/dP 7 meV per GPa, though a soft crystal's error per GPa can be many times that, and those tests say nothing of a magnet's slopes."}, "notes": ["The remaining notes are on the crystal's structure and ground state.", "In our tests on five chlorides and bromides, the gap in r²SCAN with a U was up to 1.5 eV too narrow. We have tested no fluoride, whose gap may be several eV too narrow.", "r²SCAN+U can choose the wrong magnetic order, or give one to a crystal that really has none."], "caution": "Some of these results are doubtful; see the notes after them.", "structure": {"cell": {"a": 6.293, "c": 9.332}, "sites": [["Cs", "4d", 0, 0.5, 0.25], ["K", "2a", 0, 0, 0], ["Mn", "2b", 0, 0, 0.5], ["F", "4e", 0, 0, 0.2743], ["F", "8h", 0.2893, 0.2893, 0]], "relaxed_in": "r²SCAN+U (U = 1.7 eV on Mn)", "starting_structure": "a calculated one from the Materials Project"}, "values": {"gap_slope_with_pressure_meV_per_GPa": -18.4, "gap_slope_with_log_volume_eV": 0.72, "least_direct_gap_slope_with_log_volume_eV": 0.57, "log_moment_slope_with_log_volume": 0.04, "hydrostatic_bulk_modulus_GPa": 39.1}, "ground_state": {"method": "r²SCAN+U", "program": "dft", "energy_above_hull_meV_per_atom": 0, "band_gap_eV": 1.74, "magnetic_order": "ferromagnetic", "kind_of_order_is_decided_in_this_method": false}, "notes_on_the_results": {"notes": ["With 2% less and more volume (steps of 0.02 in ln V), and the shape and atoms relaxed, in the same magnetic order, the pressure changes by +0.83 and −0.74 GPa, which is a bulk modulus of 39.1 GPa. Each 1% of volume changes a by 0.33% and c by 0.35%.", "The r²SCAN+U gap changes by −15 meV when squeezed and by +14 meV when stretched, so dE/d ln V is 0.72 eV and dE/dP is −18.4 meV per GPa.", "The least direct gap changes by −12 meV when squeezed and by +11 meV when stretched, so its dE/d ln V is 0.57 eV and its dE/dP is −14.7 meV per GPa.", "The integral of the spin density's size, which is 0.42 μB per atom, changes by −0.08% when squeezed and by +0.08% when stretched, so d ln m/d ln V is 0.04. The net moment doesn't change.", "A slope of under 1 eV in the volume is within the method's error, so even its sign is unsure.", "The remaining notes are on the crystal's structure and ground state.", "The magnetic order is undecided, since the lowest states are too close to rank with confidence."]}, "run_times": {"this_property": ["r²SCAN+U relaxation in a fixed cell, 5 runs (10 atoms, 200 k-points, spin-polarised): from 6 s (1 step) to 17 s (4 steps) on 16 vCPUs (AMD EPYC), summing to 60 s.", "r²SCAN+U single point with band energies, 3 runs (10 atoms, 200 k-points, bands at 39 k-points, spin-polarised): 10 to 11 s each on 16 vCPUs (AMD EPYC), summing to 31 s.", "Together these used 24 vCPU-minutes."]}}